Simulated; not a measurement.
{"formula": "Rb2LaPaTe4", "space_group": "P2/m", "property": "band gap", "method": {"name": "HSE06, without phonons or spin–orbit coupling", "program": "dft", "known_error": "In our tests HSE06 left no gap in two magnets that are measured to have one of about 1 eV or more."}, "notes": ["The calculation keeps the crystal's symmetry, so it could miss a gap that needs orbitals or charges to order, or atoms to pair.", "The remaining notes are on the crystal's structure and ground state.", "Few compounds of Pa have been made, so a missing competing phase is likelier than usual.", "A partly filled 5f shell has several states in r²SCAN, and a calculation can end in one that is up to 0.1 eV per atom above the lowest, with another gap and another ranking of the magnetic orders. In our tests, r²SCAN's volumes for metals with moments on uranium, plutonium or americium ran from 6% too small to 15% too large.", "The ground state's moments on protactinium are the spins alone, without the orbital moments that spin–orbit coupling brings. The real moments on protactinium, and their order, may be quite different, and in many such metals they vanish.", "DFT can miss strong correlation in the 5f bands of protactinium, so the real states at the Fermi level may be quite different.", "r²SCAN+rVV10 can give a metal moments that are too large, or that the real one lacks, and can choose the wrong order."], "caution": "The crystal's structure or ground state is in some doubt; see the notes after the results.", "structure": {"cell": {"a": 8.056, "b": 4.569, "c": 8.885, "beta": 107.02}, "sites": [["Rb", "1a", 0, 0, 0], ["Rb", "1e", 0.5, 0.5, 0], ["La", "1f", 0, 0.5, 0.5], ["Pa", "1g", 0.5, 0, 0.5], ["Te", "2m", 0.244, 0, 0.7108], ["Te", "2n", 0.2686, 0.5, 0.2909]], "relaxed_in": "r²SCAN+rVV10", "starting_structure": "a calculated one from the Alexandria database"}, "values": {"band_gap_eV": 0.0}, "ground_state": {"method": "r²SCAN+rVV10", "program": "dft", "energy_above_hull_meV_per_atom": 21, "band_gap_eV": 0.0, "band_gap_with_spin_orbit_eV": 0.0, "magnetic_order": "antiferromagnetic", "kind_of_order_is_decided_in_this_method": false}, "notes_on_the_results": {"notes": ["The bands touch, cross or nearly do, so any gap is under 0.05 eV.", "The band edges aren't followed once the gap has closed, so how far the bands overlap or have crossed is unknown.", "The remaining notes are on the crystal's structure and ground state.", "The magnetic order is undecided, since the lowest states are too close to rank with confidence.", "Spin–orbit coupling takes the ground state's density of states at the Fermi level from 0.28 to 0.63 per eV per atom. So large a change may come from a sharp peak, and is then unreliable."]}, "run_times": {"this_property": ["HSE06 single point with band energies, 2 runs (16 atoms, 30 k-points, bands at 9 k-points, spin-polarised): 29 to 86 min each on 32 vCPUs (Intel Xeon).", "PBEsol+U single point, 3 runs (16 atoms, 6 k-points, spin-polarised): 36 s to 11 min each on 4 vCPUs (Intel Xeon), summing to 12 min.", "PBEsol+U search for the lowest filling of the orbitals (16 atoms, 6 k-points, spin-polarised, light settings): 5.8 min on 4 vCPUs (Intel Xeon).", "Together these used 63 vCPU-hours."]}}